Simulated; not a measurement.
{"material": "amorphous SiO₂/largely crystalline HfO₂ with an oxide layer of 50% Ba and 50% Y", "family": "dipole layers between amorphous silica and largely crystalline hafnia", "design": {"dopant": "Y", "codopant": "Ba", "share": 50}, "added_cations_1e14_per_cm2": {"Ba": 3.63, "Y": 3.63}, "method": "Learned potentials made this structure. NEP89 quenched the two films, and PET-MAD relaxed them, and then, with every mass set to 25 u, melted the middle of the stack at 5000 K, held it at 3200 K for 4.5 ps, cooled it to 1400 K in 9 ps and then to 100 K, and relaxed it. r²SCAN at 500 eV (PAW, Γ point, dipole correction) then relaxed it for up to 12 steps, towards 0.12 eV/Å. Atoms tagged 0 stayed where the potentials put them, and those tagged 2 moved as one body. The undoped stacks' and crystalline oxides' values were calculated beforehand in the DFT code, with the same PAW files. A threshold shift is the vacuum step of a blank, which is the same stack with a layer of HfO₂, less this stack's.", "check_against_measurements": "This method missed its check: for six elements, differences between mean shifts were 0.32 V off, where 0.25 was allowed and predicting no change gives 0.44. That supports a large change's direction, and not its size. The other quantities are unchecked. No measured shift was compared for Ba. Measured with Y alone, in other stacks: −0.14 V for 0.1 nm of its oxide, and −0.22 V for 0.7 nm (Zheng et al., IEEE Transactions on Electron Devices, 2022).", "limits": "There is no silicon channel, gate metal or fixed charge, and the layer was put at the interface by hand. The potentials have no explicit long-range electrostatics. PET-MAD's energies favour large dipoles more than r²SCAN's do, so it probably exaggerates differences between layers. The slab's free faces can set its gap. The melt's height is fixed by an assumed volume for each oxide, which the added thickness mostly repeats.", "note": "This is one small glass. Its step scatters from glass to glass by 0.6 to 1.2 V, depending on the layer, so only the mean of many is a prediction. A state's shares are as the DFT code divides it among the atoms, and another division would give other shares.", "zero_of_the_shifts": "The blank only adds HfO₂ to HfO₂, which should shift nothing, yet its vacuum step lies 0.26 ± 0.05 V from that of the stack with no layer, for an unknown cause. So the zero of these shifts is unsure by about that much, and those from the blank were mostly more negative than the measured ones.", "threshold_shift_of_all_cells_V": {"mean": -1.091, "standard_error": 0.063, "cells": 128, "mean_from_the_stack_with_no_layer": -0.827}, "r2SCAN": {"vacuum_step_hafnia_less_silica_eV": -0.466, "slab_gap_eV": 4.276, "highest_filled_state_shares": {"Si": 0.0, "O": 0.95, "Hf": 0.04, "Ba": 0.01, "Y": 0.0}, "lowest_empty_state_shares": {"Si": 0.13, "O": 0.64, "Hf": 0.08, "Ba": 0.08, "Y": 0.07}, "threshold_shift_V": -0.801, "largest_force_left_eV_per_angstrom": 0.542, "dopants": {"Ba": {"effective_coordination_number": 4.33, "oxygen_bond_angstrom": 2.672, "share_of_its_oxygens_on_Si": 0.46, "share_of_its_oxygens_on_Hf": 0.62}, "Y": {"effective_coordination_number": 5.27, "oxygen_bond_angstrom": 2.252, "share_of_its_oxygens_on_Si": 0.43, "share_of_its_oxygens_on_Hf": 0.57}}, "Si_O_Si_bridges": 43, "oxygens_on_one_Si": 10, "O_O_bonds": 0}, "structure_from_the_learned_potentials": {"cell_angstrom": [10.5, 10.5, 30.0], "elements": "Si O Si O O O O O O Si O O Si O O O Si O O O Si O O O Si O O O O O Si O Si Si Si Si Si Si O O O O O Si Si O O O Si O O Si O Si Si O O Si O Si O O O O Si O O O O O Si O O O O Hf O O O O Hf O O Hf O Hf Hf O O O O O Hf O Hf O Hf O Hf Hf Hf O Hf O Hf O Hf O Hf O O Hf O O Hf O Hf O O O O O O Hf Hf Hf Hf O O O O Hf O O O O O O O O O Hf O O Ba O Y O O Y Ba Y O O Ba O O Y O Ba O O", "tags": "110101100111101110000000111110101111000111001001001010011001101110010001122221121222121211112112111212122211222112112211121112211222222211112212111111111111111111", "positions_angstrom": [[8.335, 0.203, 13.866], [8.171, 9.236, 13.236], [9.562, 9.841, 6.777], [7.081, 7.114, 11.113], [8.583, 8.67, 6.169], [9.991, 3.364, 11.881], [1.864, 10.166, 10.488], [3.155, 3.699, 8.332], [9.185, 4.072, 6.072], [3.417, 5.015, 11.741], [1.511, 7.744, 9.744], [10.436, 0.684, 11.744], [7.601, 8.162, 10.024], [2.905, 9.26, 8.065], [4.06, 8.842, 10.371], [6.226, 2.996, 10.573], [2.575, 8.987, 9.635], [1.441, 1.63, 7.768], [7.373, 2.01, 6.252], [2.531, 6.176, 7.782], [7.741, 3.559, 6.703], [5.068, 5.57, 8.062], [2.299, 7.861, 5.842], [6.284, 1.317, 8.523], [1.061, 10.014, 11.917], [1.232, 3.319, 10.06], [9.264, 8.171, 10.095], [1.824, 4.768, 12.173], [4.65, 0.919, 10.731], [8.574, 0.166, 7.794], [5.164, 9.889, 10.945], [7.752, 3.458, 8.359], [5.368, 0.486, 13.827], [7.202, 2.382, 9.433], [5.046, 2.328, 11.447], [9.332, 1.86, 11.631], [7.122, 0.737, 7.267], [2.515, 6.272, 6.165], [0.587, 4.054, 7.788], [4.367, 0.65, 15.06], [5.443, 1.89, 12.973], [3.486, 5.553, 10.199], [2.121, 0.061, 5.864], [1.067, 1.28, 6.199], [6.028, 7.204, 15.922], [4.037, 5.784, 5.688], [10.129, 0.573, 5.865], [0.528, 8.401, 11.981], [3.575, 5.255, 8.616], [0.416, 9.106, 7.289], [3.941, 3.452, 11.707], [7.108, 8.424, 6.868], [5.481, 8.553, 15.187], [5.492, 5.781, 6.502], [1.964, 9.177, 6.739], [6.673, 9.538, 10.448], [4.976, 1.045, 18.438], [1.657, 3.068, 8.504], [7.347, 8.009, 8.428], [0.596, 4.355, 11.169], [4.666, 6.444, 16.481], [6.373, 9.893, 6.709], [4.11, 5.996, 12.789], [10.491, 5.849, 10.778], [0.15, 7.497, 10.631], [0.985, 2.749, 5.49], [1.237, 5.369, 5.616], [8.514, 1.83, 10.228], [6.233, 7.219, 6.236], [6.572, 4.59, 6.176], [0.334, 4.105, 6.187], [5.222, 9.763, 12.655], [9.438, 6.847, 18.78], [2.362, 8.148, 22.69], [0.599, 3.215, 24.505], [4.111, 7.034, 22.976], [5.856, 5.628, 22.491], [3.937, 3.573, 16.816], [4.045, 4.264, 20.328], [7.615, 0.408, 24.442], [5.643, 0.363, 20.304], [4.107, 3.219, 24.503], [0.605, 0.406, 24.447], [4.105, 1.784, 22.978], [9.384, 1.68, 18.963], [0.611, 7.032, 22.983], [9.498, 5.42, 20.306], [7.603, 3.218, 24.501], [7.73, 6.88, 20.833], [0.652, 4.233, 20.596], [7.203, 7.671, 16.965], [2.365, 6.672, 18.621], [9.353, 4.367, 24.078], [2.348, 1.577, 18.918], [5.94, 5.104, 20.374], [2.349, 0.371, 22.493], [9.395, 0.344, 20.442], [2.218, 4.159, 18.578], [0.65, 2.776, 18.972], [2.353, 4.366, 24.078], [2.383, 0.155, 20.345], [5.855, 2.899, 22.683], [0.735, 8.194, 18.923], [4.103, 5.658, 24.444], [0.601, 1.781, 22.976], [4.117, 8.467, 24.505], [7.594, 7.816, 19.007], [0.566, 9.579, 20.4], [5.856, 4.368, 24.072], [7.61, 8.467, 24.502], [5.861, 8.151, 22.681], [2.997, 5.365, 17.063], [0.525, 2.007, 17.013], [9.354, 5.627, 22.497], [2.317, 5.424, 20.386], [4.131, 1.651, 20.816], [9.364, 9.62, 24.074], [9.364, 8.149, 22.689], [7.504, 1.155, 20.801], [2.474, 9.274, 18.812], [6.089, 9.284, 18.928], [0.616, 8.464, 24.51], [4.143, 9.595, 20.745], [7.854, 3.091, 18.325], [3.999, 2.817, 18.815], [7.606, 1.783, 22.972], [5.864, 9.616, 24.073], [0.688, 6.814, 20.764], [5.92, 6.504, 19.012], [5.858, 0.375, 22.491], [7.602, 5.66, 24.45], [7.611, 7.034, 22.977], [4.108, 0.408, 24.446], [2.352, 2.895, 22.693], [9.359, 0.374, 22.486], [2.347, 5.623, 22.495], [9.678, 4.221, 18.511], [5.945, 3.521, 18.905], [3.975, 6.722, 20.912], [0.618, 1.561, 20.822], [0.605, 5.656, 24.455], [2.362, 9.617, 24.078], [7.521, 1.288, 17.224], [9.353, 2.902, 22.684], [2.634, 7.707, 14.131], [7.816, 4.266, 20.299], [6.617, 7.801, 13.085], [0.184, 8.854, 17.175], [6.825, 0.44, 14.596], [4.208, 8.01, 19.255], [5.907, 3.811, 15.123], [9.613, 0.316, 17.077], [8.303, 1.502, 12.831], [1.72, 5.734, 15.712], [1.813, 1.727, 14.932], [7.726, 4.099, 16.679], [8.772, 9.485, 19.104], [5.92, 10.465, 16.817], [6.77, 6.328, 14.746], [9.504, 5.849, 16.4], [1.926, 10.19, 13.239], [9.517, 0.403, 14.911]]}, "structure_after_r2SCAN": {"cell_angstrom": [10.5, 10.5, 30.0], "elements": "Si O Si O O O O O O Si O O Si O O O Si O O O Si O O O Si O O O O O Si O Si Si Si Si Si Si O O O O O Si Si O O O Si O O Si O Si Si O O Si O Si O O O O Si O O O O O Si O O O O Hf O O O O Hf O O Hf O Hf Hf O O O O O Hf O Hf O Hf O Hf Hf Hf O Hf O Hf O Hf O Hf O O Hf O O Hf O Hf O O O O O O Hf Hf Hf Hf O O O O Hf O O O O O O O O O Hf O O Ba O Y O O Y Ba Y O O Ba O O Y O Ba O O", "tags": "110101100111101110000000111110101111000111001001001010011001101110010001122221121222121211112112111212122211222112112211121112211222222211112212111111111111111111", "positions_angstrom": [[8.222, -0.271, 13.524], [7.822, 8.844, 12.858], [9.562, 9.841, 6.777], [6.997, 6.841, 10.833], [8.583, 8.67, 6.169], [10.02, 3.252, 11.944], [1.958, 10.058, 10.511], [3.155, 3.699, 8.332], [9.185, 4.072, 6.072], [3.469, 4.958, 11.731], [1.468, 7.671, 9.716], [10.524, 0.618, 11.632], [7.6, 8.061, 10.013], [2.905, 9.26, 8.065], [4.083, 8.638, 10.23], [6.287, 2.813, 10.677], [2.574, 8.874, 9.612], [1.441, 1.63, 7.768], [7.373, 2.01, 6.252], [2.531, 6.176, 7.782], [7.741, 3.559, 6.703], [5.068, 5.57, 8.062], [2.299, 7.861, 5.842], [6.284, 1.317, 8.523], [1.116, 9.938, 11.919], [1.212, 3.28, 10.056], [9.252, 8.043, 10.118], [1.899, 4.643, 12.193], [4.627, 0.762, 10.602], [8.574, 0.166, 7.794], [5.135, 9.724, 10.818], [7.752, 3.458, 8.359], [5.267, 0.098, 13.693], [7.24, 2.346, 9.438], [4.988, 2.139, 11.395], [9.381, 1.738, 11.587], [7.122, 0.737, 7.267], [2.515, 6.272, 6.165], [0.587, 4.054, 7.788], [4.321, -0.031, 14.955], [5.173, 1.574, 12.937], [3.449, 5.52, 10.191], [2.121, 0.061, 5.864], [1.067, 1.28, 6.199], [6.352, 6.688, 15.61], [4.037, 5.784, 5.688], [10.129, 0.573, 5.865], [0.527, 8.371, 11.98], [3.575, 5.255, 8.616], [0.416, 9.106, 7.289], [3.996, 3.379, 11.642], [7.108, 8.424, 6.868], [5.727, 8.061, 14.985], [5.492, 5.781, 6.502], [1.964, 9.177, 6.739], [6.659, 9.425, 10.386], [5.467, 0.398, 18.036], [1.657, 3.068, 8.504], [7.347, 8.009, 8.428], [0.628, 4.272, 11.229], [5.036, 6.013, 16.336], [6.373, 9.893, 6.709], [4.31, 5.956, 12.649], [10.52, 5.775, 10.883], [0.15, 7.427, 10.676], [0.985, 2.749, 5.49], [1.237, 5.369, 5.616], [8.612, 1.834, 10.152], [6.233, 7.219, 6.236], [6.572, 4.59, 6.176], [0.334, 4.105, 6.187], [5.072, 9.47, 12.486], [9.954, 6.189, 18.249], [2.88, 7.471, 22.22], [1.117, 2.538, 24.035], [4.629, 6.357, 22.506], [6.375, 4.951, 22.021], [4.422, 2.989, 16.341], [4.55, 3.616, 19.863], [8.133, -0.269, 23.972], [6.16, -0.287, 19.881], [4.625, 2.542, 24.033], [1.124, -0.272, 23.977], [4.623, 1.106, 22.508], [9.925, 1.016, 18.495], [1.129, 6.354, 22.513], [10.012, 4.777, 19.839], [8.121, 2.54, 24.031], [8.299, 6.247, 20.364], [1.162, 3.581, 20.162], [7.63, 7.14, 16.523], [2.787, 6.048, 18.179], [9.872, 3.69, 23.608], [2.853, 0.947, 18.446], [6.45, 4.444, 19.915], [2.868, -0.306, 22.023], [9.94, -0.317, 19.965], [2.725, 3.519, 18.141], [1.161, 2.139, 18.542], [2.871, 3.689, 23.608], [2.917, -0.498, 19.86], [6.373, 2.222, 22.213], [1.18, 7.582, 18.459], [4.622, 4.981, 23.974], [1.119, 1.104, 22.506], [4.636, 7.789, 24.035], [8.138, 7.167, 18.545], [1.124, 8.929, 19.964], [6.374, 3.691, 23.602], [8.129, 7.79, 24.032], [6.38, 7.474, 22.211], [3.441, 4.758, 16.65], [0.973, 1.429, 16.511], [9.872, 4.95, 22.027], [2.81, 4.789, 19.932], [4.636, 1.001, 20.362], [9.882, 8.942, 23.604], [9.883, 7.472, 22.219], [8.042, 0.483, 20.313], [2.969, 8.63, 18.294], [6.686, 8.653, 18.576], [1.134, 7.787, 24.04], [4.645, 8.931, 20.243], [8.395, 2.452, 17.908], [4.507, 2.189, 18.362], [8.124, 1.106, 22.502], [6.382, 8.939, 23.603], [1.17, 6.177, 20.289], [6.5, 5.853, 18.574], [6.377, -0.303, 22.021], [8.12, 4.983, 23.98], [8.129, 6.357, 22.507], [4.626, -0.269, 23.976], [2.87, 2.218, 22.223], [9.878, -0.303, 22.016], [2.866, 4.946, 22.025], [10.208, 3.58, 18.08], [6.458, 2.88, 18.423], [4.491, 6.065, 20.418], [1.128, 0.9, 20.354], [1.123, 4.979, 23.985], [2.881, 8.94, 23.608], [8.018, 0.674, 16.864], [9.871, 2.224, 22.214], [2.818, 8.198, 14.761], [8.326, 3.614, 19.852], [6.239, 7.231, 12.763], [0.831, 8.212, 16.574], [6.783, 0.148, 14.335], [4.723, 7.346, 18.756], [6.514, 3.236, 14.745], [10.1, -0.268, 16.542], [8.29, 1.174, 12.665], [2.133, 4.924, 15.32], [2.402, 1.97, 14.586], [8.287, 3.493, 16.279], [9.482, 8.78, 18.559], [6.417, 9.839, 16.491], [6.913, 5.812, 14.358], [10.027, 5.229, 15.865], [1.969, 10.203, 13.231], [9.436, -0.323, 14.517]]}, "run_times": ["melt and quench of 2 cells with the learned potential PET-MAD, 64 runs (162 atoms): 2,029 to 4,530 s each on 4 vCPUs (AMD EPYC, Intel Xeon).", "r²SCAN relaxation, 128 runs (162 atoms): 105 to 1,453 s each on 16 vCPUs (AMD EPYC, Intel Xeon).", "HSE06 single point, 4 runs (162 atoms): 361 to 460 s each on 16 vCPUs (AMD EPYC)."]}